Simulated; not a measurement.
{"formula": "CsLi2Cl3", "space_group": "Pbcn", "property": "effective masses", "method": {"name": "r²SCAN+rVV10 without spin–orbit coupling or phonons, as the bare bands' conductivity masses, averaged over each edge's carriers at 300 K", "program": "The DFT code and BoltzTraP2 26.3.1", "known_error": "In our tests against HSE06 with spin–orbit coupling, r²SCAN's mean masses were 8% off for the electrons of 12 semiconductors and 13% off for the holes of nine, which were mostly too light."}, "notes": ["A carrier's mass is the harmonic mean over directions.", "The distance to the next band is the least at one k-point, among the states within 0.1 eV of the edge.", "The remaining notes are on the crystal's structure and ground state.", "The gap of a halide in r²SCAN+rVV10 is typically 25 to 35% too narrow, by our tests."], "structure": {"cell": {"a": 12.282, "b": 7.302, "c": 6.75}, "sites": [["Cs", "4c", 0, 0.1893, 0.25], ["Li", "8d", 0.1864, 0.3526, 0.7378], ["Cl", "4c", 0, 0.6786, 0.25], ["Cl", "8d", 0.2436, 0.0992, 0.5557]], "relaxed_in": "r²SCAN+rVV10", "starting_structure": "a calculated one from the Materials Project"}, "values": {"electron_mass_mₑ": 0.43, "electron_masses_by_direction_mₑ": {"along b": 0.41, "along a": 0.42, "along c": 0.44}, "electron_density_of_states_mass_mₑ": 0.42, "effective_density_of_conduction_states_at_300_K_per_cm3": 6.8e+18, "conduction_bottom_at": "Γ", "distance_to_the_next_conduction_band_eV": 0.73, "hole_mass_mₑ": 2.8, "hole_masses_by_direction_mₑ": {"along b": 1.1, "along c": 5.1, "along a": 45}, "hole_density_of_states_mass_mₑ": 5.9, "effective_density_of_valence_states_at_300_K_per_cm3": 3.6e+20, "valence_top_at": "Γ", "distance_to_the_next_valence_band_eV": 0.0}, "ground_state": {"method": "r²SCAN+rVV10", "program": "dft", "energy_above_hull_meV_per_atom": 1, "magnetic_order": "none"}, "run_times": {"this_property": ["r²SCAN+rVV10 single point with band energies, 5 runs (24 atoms, 18 k-points): from 9 s (bands at 24 k-points) to 43 s (bands at 320 k-points) on 16 vCPUs (AMD EPYC), summing to 2.4 min.", "r²SCAN+rVV10 single point with band energies, 2 runs (24 atoms, 18 k-points): 15 s (bands at 4 k-points) and 19 s (bands at 1 k-point) on 4 vCPUs.", "BoltzTraP2, band interpolation and Boltzmann transport (24 atoms, 16 bands, 309 irreducible k-points): 7 s on 4 vCPUs (AMD EPYC).", "Together these used 42 vCPU-minutes."]}}